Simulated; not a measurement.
{"formula": "Pd6Ga2As", "space_group": "P-62m", "property": "plasma frequency and Fermi velocity", "method": {"name": "r²SCAN", "program": "The DFT code and BoltzTraP2 26.3.1", "known_error": "In our tests on 28 metals, its plasma frequencies missed the measured ones by 13% in the median and were mostly too high, most of all in the magnets Fe and FeSn, at 1.7 and 2.6 times the measured."}, "notes": ["BoltzTraP2 interpolated the bands from 140 irreducible k-points. The sums over the Fermi surface are at 300 K, without spin–orbit coupling. The plasma frequency is Drude's, unscreened. All electrons are taken to have one mean free path λ, which isn't calculated. Correlations that make electrons heavier are left out."], "values": {"plasma_frequency_eV": 4.67, "rms_fermi_velocity_1e5_m_per_s": 6.04, "resistivity_times_mean_free_path_1e-16_ohm_m2": 14.4, "lowest_plasma_frequency_eV": 4.29, "highest_plasma_frequency_eV": 5.35, "resistivity_times_mean_free_path_along_best_axis_1e-16_ohm_m2": 11.2, "resistivity_times_mean_free_path_along_worst_axis_1e-16_ohm_m2": 16.9}, "structure": {"cell": {"a": 6.738, "c": 3.446}, "sites": [["Pd", "3f", 0.2654, 0, 0], ["Pd", "3g", 0.6015, 0, 0.5], ["Ga", "2c", "1/3", "2/3", 0], ["As", "1b", 0, 0, 0.5]], "relaxed_in": "r²SCAN", "starting_structure": "a calculated one from the Alexandria database"}, "ground_state": {"method": "r²SCAN", "program": "dft", "energy_above_hull_meV_per_atom": 7, "magnetic_order": "none"}, "notes_on_the_results": {"notes": ["The plasma frequency is 4.29 eV in the ab plane and 5.35 along c, with a root mean square of 4.67. On their own k-mesh, these sums have 0.34 states per eV and atom at the Fermi level.", "The resistivity times λ is 16.9 × 10⁻¹⁶ Ω m² in the ab plane and 11.2 along c, with a harmonic mean of 14.4."]}, "run_times": {"this_property": ["r²SCAN single point with band energies, 2 runs (9 atoms, 432 k-points): 33 s (bands at 64 k-points) and 52 s (bands at 140 k-points) on 4 vCPUs (AMD EPYC).", "r²SCAN single point with band energies (9 atoms, 432 k-points, bands at 320 k-points): 28 s on 16 vCPUs (AMD EPYC).", "BoltzTraP2, band interpolation and Boltzmann transport, 2 runs (9 atoms, 6 bands): 8 s (64 irreducible k-points) and 9 s (140 irreducible k-points) on 4 vCPUs (AMD EPYC).", "Together these used 14 vCPU-minutes."]}}